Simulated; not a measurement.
{"series": "the reactions of one O vacancy (at O94, a vacancy of O) in a stack of amorphous Al₂O₃ on bixbyite In₂O₃(001), by the reagent", "what_changes": "the reagent", "about": "These values are gathered from the members' own records, and the series may have further members that aren't given here. A pair of members is compared in the methods that have both. The methods disagree on it if two put it in opposite orders, each by more than any stated margin, and it's otherwise too close to tell if one is within that margin. Signs are counted likewise. A percentage is null where the mean size is within the margin. Agreement between methods doesn't show that they're right.", "quantities": [{"quantity": "the barrier from the start, in eV", "methods_and_checks": [{"for": ["H that leaves"], "about": "Plane-wave PAW DFT, with waves that fade out about a cutoff of 510 eV and end at 561, the one k-point (¼, ¼, ¼) and 0.01 eV of Gaussian smearing. A learned potential proposed each route, and r²SCAN and HSE06 each relaxed its ends and its elastic band, unless a member's note says otherwise. The other hybrids are single points on HSE06's path, and the other functionals on r²SCAN's. Each member has its own lowest route, so the partner atoms can differ, as well as what the series changes. A route has a start and an end. Each is this route's own local minimum, with the reactants or the products side by side, and their lowest form can lie well under it. Against 10 measured activation energies of H₂'s reaction with dangling bonds and of the H's loss, with zero-point terms, HSE06 was 0.35 eV off on average (16% of their size). That missed our marks, but beat predicting no change between like cases. The others' mean misses were: HISS 0.36 eV (17%), r²SCAN 0.39 eV (18%). At the Si and Ge of a channel, its barriers counted from H₂ in the gas were on average 0.33 eV too low (21%), and its energies to free an H atom 0.48 eV too high (18%). Some of the measured barriers count from H₂ dissolved in the oxide, which could move that first error by 0.1 eV (6%) either way. Those are all in Si, SiGe, SiC or SiO₂, and no other material's, passivant's or step's energy was checked. On amorphous Al₂O₃ on bixbyite In₂O₃(001): The disorder of so small a cell leaves a built-in field of about 0.5 V/nm in the film, in HSE06, which shifts its levels with depth."}, {"for": ["H₂"], "about": "Plane-wave PAW DFT, with waves that fade out about a cutoff of 510 eV and end at 561, the one k-point (¼, ¼, ¼) and 0.01 eV of Gaussian smearing. A learned potential proposed each route, and r²SCAN and HSE06 each relaxed its ends and its elastic band, unless a member's note says otherwise. The other hybrids are single points on HSE06's path, and the other functionals on r²SCAN's. Each member has its own lowest route, so the partner atoms can differ, as well as what the series changes. A route has a start and an end. Each is this route's own local minimum, with the reactants or the products side by side, and their lowest form can lie well under it. A site alone was relaxed once from the clean stack's structure, with no search for lower forms. Against 10 measured activation energies of H₂'s reaction with dangling bonds and of the H's loss, with zero-point terms, HSE06 was 0.35 eV off on average (16% of their size). That missed our marks, but beat predicting no change between like cases. The others' mean misses were: HISS 0.36 eV (17%), r²SCAN 0.39 eV (18%). At the Si and Ge of a channel, its barriers counted from H₂ in the gas were on average 0.33 eV too low (21%), and its energies to free an H atom 0.48 eV too high (18%). Some of the measured barriers count from H₂ dissolved in the oxide, which could move that first error by 0.1 eV (6%) either way. Those are all in Si, SiGe, SiC or SiO₂, and no other material's, passivant's or step's energy was checked. On amorphous Al₂O₃ on bixbyite In₂O₃(001): The disorder of so small a cell leaves a built-in field of about 0.5 V/nm in the film, in HSE06, which shifts its levels with depth."}], "members": [{"member": "H that leaves", "note": "The step is H in the O vacancy → the vacancy + H on a nearby anion, in a cell of charge +1. In r²SCAN another route's end, with the products placed otherwise, lies 0.78 eV under this one's, so the barrier from there is that much higher. The two paths differ in whether In3–O212 changes, so some of the functionals' spread may come from that.", "HSE06": 1.77, "HISS": 2.07, "r²SCAN": 1.74}, {"member": "H₂", "note": "The step is the O vacancy + H₂ → 2 H on its cations. The two paths differ in whether Al139–O167 changes, so some of the functionals' spread may come from that.", "HSE06": 0.34, "HISS": 0.32, "r²SCAN": 0.31, "r²SCAN+rVV10": 0.32, "RPBE": 0.5}], "agreement": {"margin": 0.05, "all methods": {"on_each_member's_sign": {"agree": 2, "disagree": 0}, "on_each_pair's_order": {"agree": 1, "disagree": 0}}, "HISS against HSE06": {"on_each_member's_sign": {"agree": 2, "disagree": 0}, "on_each_pair's_order": {"agree": 1, "disagree": 0}, "mean_difference": 0.14, "mean_absolute_difference_as_percent_of_the_mean_size": 15.2, "mean_absolute_difference_in_changes_between_members_as_percent_of_their_mean_size": 22.4}, "r²SCAN against HSE06": {"on_each_member's_sign": {"agree": 2, "disagree": 0}, "on_each_pair's_order": {"agree": 1, "disagree": 0}, "mean_difference": -0.03, "mean_absolute_difference_as_percent_of_the_mean_size": 2.8, "mean_absolute_difference_in_changes_between_members_as_percent_of_their_mean_size": 0.0}}}, {"quantity": "the reverse barrier, in eV", "methods_and_checks": [{"for": ["H that leaves"], "about": "Plane-wave PAW DFT, with waves that fade out about a cutoff of 510 eV and end at 561, the one k-point (¼, ¼, ¼) and 0.01 eV of Gaussian smearing. A learned potential proposed each route, and r²SCAN and HSE06 each relaxed its ends and its elastic band, unless a member's note says otherwise. The other hybrids are single points on HSE06's path, and the other functionals on r²SCAN's. Each member has its own lowest route, so the partner atoms can differ, as well as what the series changes. A route has a start and an end. Each is this route's own local minimum, with the reactants or the products side by side, and their lowest form can lie well under it. Against 10 measured activation energies of H₂'s reaction with dangling bonds and of the H's loss, with zero-point terms, HSE06 was 0.35 eV off on average (16% of their size). That missed our marks, but beat predicting no change between like cases. The others' mean misses were: HISS 0.36 eV (17%), r²SCAN 0.39 eV (18%). At the Si and Ge of a channel, its barriers counted from H₂ in the gas were on average 0.33 eV too low (21%), and its energies to free an H atom 0.48 eV too high (18%). Some of the measured barriers count from H₂ dissolved in the oxide, which could move that first error by 0.1 eV (6%) either way. Those are all in Si, SiGe, SiC or SiO₂, and no other material's, passivant's or step's energy was checked. On amorphous Al₂O₃ on bixbyite In₂O₃(001): The disorder of so small a cell leaves a built-in field of about 0.5 V/nm in the film, in HSE06, which shifts its levels with depth."}, {"for": ["H₂"], "about": "Plane-wave PAW DFT, with waves that fade out about a cutoff of 510 eV and end at 561, the one k-point (¼, ¼, ¼) and 0.01 eV of Gaussian smearing. A learned potential proposed each route, and r²SCAN and HSE06 each relaxed its ends and its elastic band, unless a member's note says otherwise. The other hybrids are single points on HSE06's path, and the other functionals on r²SCAN's. Each member has its own lowest route, so the partner atoms can differ, as well as what the series changes. A route has a start and an end. Each is this route's own local minimum, with the reactants or the products side by side, and their lowest form can lie well under it. A site alone was relaxed once from the clean stack's structure, with no search for lower forms. Against 10 measured activation energies of H₂'s reaction with dangling bonds and of the H's loss, with zero-point terms, HSE06 was 0.35 eV off on average (16% of their size). That missed our marks, but beat predicting no change between like cases. The others' mean misses were: HISS 0.36 eV (17%), r²SCAN 0.39 eV (18%). At the Si and Ge of a channel, its barriers counted from H₂ in the gas were on average 0.33 eV too low (21%), and its energies to free an H atom 0.48 eV too high (18%). Some of the measured barriers count from H₂ dissolved in the oxide, which could move that first error by 0.1 eV (6%) either way. Those are all in Si, SiGe, SiC or SiO₂, and no other material's, passivant's or step's energy was checked. On amorphous Al₂O₃ on bixbyite In₂O₃(001): The disorder of so small a cell leaves a built-in field of about 0.5 V/nm in the film, in HSE06, which shifts its levels with depth."}], "members": [{"member": "H that leaves", "note": "The step is H in the O vacancy → the vacancy + H on a nearby anion, in a cell of charge +1. In r²SCAN another route's end, with the products placed otherwise, lies 0.78 eV under this one's, so the barrier from there is that much higher. The two paths differ in whether In3–O212 changes, so some of the functionals' spread may come from that.", "HSE06": 0.77, "HISS": 0.81, "r²SCAN": 0.67}, {"member": "H₂", "note": "The step is the O vacancy + H₂ → 2 H on its cations. The two paths differ in whether Al139–O167 changes, so some of the functionals' spread may come from that.", "HSE06": 1.37, "HISS": 1.62, "r²SCAN": 1.27, "r²SCAN+rVV10": 1.26, "RPBE": 1.05}], "agreement": {"margin": 0.05, "all methods": {"on_each_member's_sign": {"agree": 2, "disagree": 0}, "on_each_pair's_order": {"agree": 1, "disagree": 0}}, "HISS against HSE06": {"on_each_member's_sign": {"agree": 2, "disagree": 0}, "on_each_pair's_order": {"agree": 1, "disagree": 0}, "mean_difference": 0.145, "mean_absolute_difference_as_percent_of_the_mean_size": 13.6, "mean_absolute_difference_in_changes_between_members_as_percent_of_their_mean_size": 35.0}, "r²SCAN against HSE06": {"on_each_member's_sign": {"agree": 2, "disagree": 0}, "on_each_pair's_order": {"agree": 1, "disagree": 0}, "mean_difference": -0.1, "mean_absolute_difference_as_percent_of_the_mean_size": 9.3, "mean_absolute_difference_in_changes_between_members_as_percent_of_their_mean_size": 0.0}}}, {"quantity": "the reaction energy, in eV", "methods_and_checks": [{"for": ["H that leaves"], "about": "Plane-wave PAW DFT, with waves that fade out about a cutoff of 510 eV and end at 561, the one k-point (¼, ¼, ¼) and 0.01 eV of Gaussian smearing. A learned potential proposed each route, and r²SCAN and HSE06 each relaxed its ends and its elastic band, unless a member's note says otherwise. The other hybrids are single points on HSE06's path, and the other functionals on r²SCAN's. Each member has its own lowest route, so the partner atoms can differ, as well as what the series changes. A route has a start and an end. Each is this route's own local minimum, with the reactants or the products side by side, and their lowest form can lie well under it. Against 10 measured activation energies of H₂'s reaction with dangling bonds and of the H's loss, with zero-point terms, HSE06 was 0.35 eV off on average (16% of their size). That missed our marks, but beat predicting no change between like cases. The others' mean misses were: HISS 0.36 eV (17%), r²SCAN 0.39 eV (18%). At the Si and Ge of a channel, its barriers counted from H₂ in the gas were on average 0.33 eV too low (21%), and its energies to free an H atom 0.48 eV too high (18%). Some of the measured barriers count from H₂ dissolved in the oxide, which could move that first error by 0.1 eV (6%) either way. Those are all in Si, SiGe, SiC or SiO₂, and no other material's, passivant's or step's energy was checked. On amorphous Al₂O₃ on bixbyite In₂O₃(001): The disorder of so small a cell leaves a built-in field of about 0.5 V/nm in the film, in HSE06, which shifts its levels with depth."}, {"for": ["H₂"], "about": "Plane-wave PAW DFT, with waves that fade out about a cutoff of 510 eV and end at 561, the one k-point (¼, ¼, ¼) and 0.01 eV of Gaussian smearing. A learned potential proposed each route, and r²SCAN and HSE06 each relaxed its ends and its elastic band, unless a member's note says otherwise. The other hybrids are single points on HSE06's path, and the other functionals on r²SCAN's. Each member has its own lowest route, so the partner atoms can differ, as well as what the series changes. A route has a start and an end. Each is this route's own local minimum, with the reactants or the products side by side, and their lowest form can lie well under it. A site alone was relaxed once from the clean stack's structure, with no search for lower forms. Against 10 measured activation energies of H₂'s reaction with dangling bonds and of the H's loss, with zero-point terms, HSE06 was 0.35 eV off on average (16% of their size). That missed our marks, but beat predicting no change between like cases. The others' mean misses were: HISS 0.36 eV (17%), r²SCAN 0.39 eV (18%). At the Si and Ge of a channel, its barriers counted from H₂ in the gas were on average 0.33 eV too low (21%), and its energies to free an H atom 0.48 eV too high (18%). Some of the measured barriers count from H₂ dissolved in the oxide, which could move that first error by 0.1 eV (6%) either way. Those are all in Si, SiGe, SiC or SiO₂, and no other material's, passivant's or step's energy was checked. On amorphous Al₂O₃ on bixbyite In₂O₃(001): The disorder of so small a cell leaves a built-in field of about 0.5 V/nm in the film, in HSE06, which shifts its levels with depth."}], "members": [{"member": "H that leaves", "note": "The step is H in the O vacancy → the vacancy + H on a nearby anion, in a cell of charge +1. In r²SCAN another route's end, with the products placed otherwise, lies 0.78 eV under this one's, so the barrier from there is that much higher. The two paths differ in whether In3–O212 changes, so some of the functionals' spread may come from that.", "HSE06": 1.0, "HISS": 1.27, "r²SCAN": 1.07}, {"member": "H₂", "note": "The step is the O vacancy + H₂ → 2 H on its cations. The two paths differ in whether Al139–O167 changes, so some of the functionals' spread may come from that.", "HSE06": -1.04, "HISS": -1.3, "r²SCAN": -0.97, "r²SCAN+rVV10": -0.94, "RPBE": -0.56}], "agreement": {"margin": 0.05, "all methods": {"on_each_member's_sign": {"agree": 2, "disagree": 0}, "on_each_pair's_order": {"agree": 1, "disagree": 0}}, "HISS against HSE06": {"on_each_member's_sign": {"agree": 2, "disagree": 0}, "on_each_pair's_order": {"agree": 1, "disagree": 0}, "mean_difference": 0.005, "mean_absolute_difference_as_percent_of_the_mean_size": 26.0, "mean_absolute_difference_in_changes_between_members_as_percent_of_their_mean_size": 26.0}, "r²SCAN against HSE06": {"on_each_member's_sign": {"agree": 2, "disagree": 0}, "on_each_pair's_order": {"agree": 1, "disagree": 0}, "mean_difference": 0.07, "mean_absolute_difference_as_percent_of_the_mean_size": 6.9, "mean_absolute_difference_in_changes_between_members_as_percent_of_their_mean_size": 0.0}}}]}